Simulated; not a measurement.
{"formula": "BrCl", "space_group": "Cmcm", "property": "spin–orbit splittings at the band edges", "method": {"name": "r²SCAN with spin–orbit coupling", "program": "dft", "known_error": "In our tests on 11 semiconductors with no atom heavier than tellurium, r²SCAN's split-off energies were typically 5% under the measured ones (in Carrier and Wei, arXiv:cond-mat/0403409), while its gaps are usually too narrow, and its spin splittings have had only one test against measurement (Sakano et al., arXiv:1205.3005)."}, "notes": ["The bands, and so the gap, were made self-consistent with spin–orbit coupling, with no atom moved.", "The crystal has an inversion, which with time reversal keeps every level twofold, so no band's spins are split.", "Coordinates of k are in the reciprocal axes of the conventional cell.", "The remaining notes are on the crystal's structure and ground state.", "The gap of a halide in r²SCAN+rVV10 is typically 25 to 35% too narrow, by our tests."], "values": {"r²SCAN_gap_without_the_coupling_eV": 1.96, "r²SCAN_gap_with_the_coupling_eV": 1.96, "valence_top_at": "zone-boundary point k = (1, 0, 0)", "conduction_bottom_at": "near k = (1, 0, 0.35)", "valence_spin_splitting_meV": 0, "valence_spin_splitting_coefficient_α_eV_Å": 0, "conduction_spin_splitting_meV": 0, "conduction_spin_splitting_coefficient_α_eV_Å": 0}, "structure": {"cell": {"a": 6.391, "b": 4.569, "c": 7.702}, "sites": [["Br", "4a", 0, 0, 0], ["Cl", "4c", 0, 0.313, 0.25]], "relaxed_in": "r²SCAN+rVV10", "starting_structure": "a calculated one from the Open Quantum Materials Database"}, "ground_state": {"method": "r²SCAN+rVV10", "program": "dft", "energy_above_hull_meV_per_atom": 0, "magnetic_order": "none"}, "notes_on_the_results": {"notes": ["Without the coupling, neither edge is a threefold level that lies clear of the other bands, so no split-off energy is given."]}, "run_times": {"this_property": ["r²SCAN single point, 2 runs (4 atoms): 5 s (96 k-points) and 7 s (336 k-points) on 4 vCPUs (Intel Xeon).", "r²SCAN single point with band energies, 3 runs (4 atoms, 96 k-points): from 5 s (bands at 23 k-points) to 10 s (bands at 123 k-points) on 4 vCPUs (Intel Xeon), summing to 20 s.", "r²SCAN+SOC single point with band energies (4 atoms, 96 k-points, with a search for the band edges over many further k-points): 5 s on 16 vCPUs (Intel Xeon).", "Together these used 3.5 vCPU-minutes."]}}